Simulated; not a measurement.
{"formula": "LiAlI4", "space_group": "I-4", "property": "refractive index and optical absorption", "method": {"name": "r²SCAN with spin–orbit coupling, by independent particles, with the shift that would give HSE06's gap without the coupling, and without excitons, local fields or phonons", "program": "dft", "known_error": "In our tests it missed 15 measured gaps of compounds of Tl, Pb or Bi by 0.4 eV on average, mostly too low, and eight refractive indices were 4% too high."}, "notes": ["Each transition is smeared by 0.1 eV, which limits how well an onset is placed.", "The onsets rest on HSE06's gap, which is too narrow in such halides, and leave out excitons, which lower a real edge and so take back part of that error. In our tests on five, that gap lay from 1.5 eV under the measured edge of absorption to 0.3 above it.", "The remaining notes are on the crystal's structure and ground state.", "The gap of a halide in r²SCAN+rVV10 is typically 25 to 35% too narrow, by our tests.", "With spin–orbit coupling a gap in r²SCAN+rVV10 is usually too narrow, so it needn't be nearer the real one than the gap without."], "values": {"refractive_index_at_long_wavelengths": 1.92, "electronic_permittivity": 3.7, "refractive_index_at_589_nm": 1.98, "birefringence_at_long_wavelengths": 0.001, "birefringence_at_589_nm": 0.0, "abbe_number": 23, "onset_of_direct_absorption_at_1_per_μm_eV": 4.46, "onset_above_band_gap_eV": 0.13, "onset_of_direct_absorption_at_10_per_μm_eV": 4.7, "direct_absorption_at_589_nm_per_μm": 0, "efficiency_of_an_ideal_solar_cell_0.5_μm_thick_by_direct_absorption_percent": 0.0}, "structure": {"cell": {"a": 6.295, "c": 11.6}, "sites": [["Li", "2a", 0, 0, 0], ["Al", "2c", 0, 0.5, 0.25], ["I", "8g", 0.226, 0.2514, 0.3734]], "relaxed_in": "r²SCAN+rVV10", "starting_structure": "a calculated one, made by putting other elements into a structure from the Materials Project or the Crystallography Open Database and relaxing it with the learned potential PET-OMat"}, "ground_state": {"method": "r²SCAN+rVV10", "program": "dft", "energy_above_hull_meV_per_atom": 6, "magnetic_order": "none"}, "notes_on_the_results": {"notes": ["Every transition is moved up by 0.50 eV, which without the coupling would make the least direct gap 4.68 eV, as in HSE06. The coupling narrows r²SCAN's least direct gap by 0.24 eV, to 3.94 eV, which the shift makes 4.44 eV. It narrows r²SCAN's band gap by 0.23 eV, and the same change turns the 4.56 eV in HSE06 into 4.33 eV.", "The polarisations' onsets lie close together: their spread, from where one reaches 1 per μm to where all do, is 0.04 eV.", "Up to 11 eV, the mean ε₂, smoothed by 0.1 eV, has a peak of 7.0 at 7.8 eV.", "Without the coupling, by the same functional and shift, absorption would reach 1 per μm at 4.73 eV, which is 0.17 eV above its band gap of 4.56 eV; the index at 589 nm would be 1.97; the Abbe number would be 24.2; a film's efficiency would be 0.0%.", "The remaining notes are on the crystal's structure and ground state.", "The crystal lies 6 meV per atom above another structure of this formula, one built by analogy with a form of LiGaI₄, in space group P2_1/c."]}, "run_times": {"this_property": ["r²SCAN single point, 2 runs (6 atoms): 7 s (200 k-points) and 9 s (36 k-points) on 4 vCPUs.", "r²SCAN single point with band energies, 2 runs (6 atoms, 36 k-points): 7 s (bands at 27 k-points) and 24 s (bands at 63 k-points) on 4 vCPUs.", "HSE06 single point with band energies (6 atoms, 3×3×3 k-mesh, bands at 7 k-points): 8 s on 16 vCPUs (AMD EPYC).", "r²SCAN+SOC single point with band energies (6 atoms, 36 k-points, with a search for the band edges over many further k-points): 6 s on 16 vCPUs (AMD EPYC).", "r²SCAN+SOC single point with independent-particle optics (6 atoms, 4×4×4 k-mesh, 16×16×16 k-mesh for the optics, 154 bands): 3.0 min on 16 vCPUs (AMD EPYC).", "r²SCAN single point with independent-particle optics (6 atoms, 4×4×4 k-mesh, 16×16×16 k-mesh for the optics, 77 bands): 42 s on 16 vCPUs (AMD EPYC).", "r²SCAN single point with independent-particle optics (6 atoms, 75 k-points, 77 bands, k·p interpolation between the k-points): 27 s on 4 vCPUs (AMD EPYC).", "Together these used 68 vCPU-minutes."]}}